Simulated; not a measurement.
{"material": "amorphous SiO₂/largely crystalline HfO₂ with an oxide layer of 75% Ho and 25% Ce", "family": "dipole layers between amorphous silica and largely crystalline hafnia", "design": {"dopant": "Ho", "codopant": "Ce", "share": 25}, "added_cations_1e14_per_cm2": {"Ce": 1.81, "Ho": 5.44}, "method": "Learned potentials made this structure. NEP89 quenched the two films, and PET-MAD relaxed them, and then, with every mass set to 25 u, melted the middle of the stack at 5000 K, held it at 3200 K for 4.5 ps, cooled it to 1400 K in 9 ps and then to 100 K, and relaxed it. r²SCAN in our DFT code at 500 eV (PAW, Γ point, dipole correction) then relaxed it for up to 12 steps, towards 0.12 eV/Å. Atoms tagged 0 stayed where the potentials put them, and those tagged 2 moved as one body. The undoped stacks' and crystalline oxides' values were calculated beforehand in our DFT code, with the same PAW files. A threshold shift is the vacuum step of a blank, which is the same stack with a layer of HfO₂, less this stack's. The learned potential is poor for open 4f shells, so it melted Y in place of Ho, and only the DFT relaxation tells the two apart. There Ho is trivalent, with its 4f electrons held in the core, so their levels are left out of the gap.", "check_against_measurements": "This method missed its check: for six elements, differences between mean shifts were 0.32 V off, where 0.25 was allowed and predicting no change gives 0.44. That supports a large change's direction, and not its size. The other quantities are unchecked. No measured shift was compared for Ce. No measured shift was compared for Ho.", "limits": "There is no silicon channel, gate metal or fixed charge, and the layer was put at the interface by hand. The potentials have no explicit long-range electrostatics. PET-MAD's energies favour large dipoles more than r²SCAN's do, so it probably exaggerates differences between layers. The slab's free faces can set its gap. The melt's height is fixed by an assumed volume for each oxide, which the added thickness mostly repeats.", "note": "This is one small glass. Its step scatters from glass to glass by 0.6 to 1.2 V, depending on the layer, so only the mean of many is a prediction. A state's shares are as our DFT code divides it among the atoms, and another division would give other shares.", "caution": "Some of these results are doubtful; see the notes after them.", "zero_of_the_shifts": "The blank only adds HfO₂ to HfO₂, which should shift nothing, yet its vacuum step lies 0.26 ± 0.05 V from that of the stack with no layer, for an unknown cause. So the zero of these shifts is unsure by about that much, and those from the blank were mostly more negative than the measured ones.", "threshold_shift_of_all_cells_V": {"mean": -0.411, "standard_error": 0.067, "cells": 126, "mean_from_the_stack_with_no_layer": -0.133}, "r2SCAN": {"vacuum_step_hafnia_less_silica_eV": -1.164, "slab_gap_eV": 1.43, "highest_filled_state_shares": {"O": 0.94, "Si": 0.03, "Hf": 0.0, "Ho": 0.0, "Ce": 0.02}, "lowest_empty_state_shares": {"O": 0.04, "Si": 0.0, "Hf": 0.0, "Ho": 0.0, "Ce": 0.96}, "threshold_shift_V": -0.42, "largest_force_left_eV_per_angstrom": 0.097, "dopants": {"Ce": {"effective_coordination_number": 6.16, "oxygen_bond_angstrom": 2.318, "share_of_its_oxygens_on_Si": 0.43, "share_of_its_oxygens_on_Hf": 0.57}, "Ho": {"effective_coordination_number": 5.59, "oxygen_bond_angstrom": 2.258, "share_of_its_oxygens_on_Si": 0.53, "share_of_its_oxygens_on_Hf": 0.5}}, "Si_O_Si_bridges": 42, "oxygens_on_one_Si": 13, "O_O_bonds": 0}, "structure_from_the_learned_potentials": {"cell_angstrom": [10.5, 10.5, 29.0], "elements": "O O Si O O O O Si O O O Si O O O Si O Si Si O O O O O O O Si O Si Si O O O Si O O Si O Si O Si O O O O Si O O Si O Si O O O O Si O O Si O O Si Si O O Si Si O Si Si O O O Hf O Hf O Hf Hf Hf Hf Hf O O O O O Hf O O O O O O O Hf O Hf O Hf O Hf O O Hf O Hf O Hf O O O Hf O O O O Hf O O O O O Hf O Hf Hf O O O Hf O Hf O O O O Hf O Hf O O O O O Ho Ho O O Ho O Ce O O O Ho O O O O O Ce O Ho Ho", "tags": "011101100111100111110100110110010101000001100110000011000111101100001101111222121222221211121211222122211122121111222122121211211211111122222121111111111111111111111", "positions_angstrom": [[8.967, 6.445, 8.286], [7.773, 2.69, 11.915], [2.646, 2.613, 11.439], [4.837, 6.987, 9.675], [9.405, 0.626, 8.172], [5.848, 9.495, 14.225], [8.698, 4.655, 10.199], [9.169, 3.607, 6.417], [5.308, 5.463, 5.458], [3.341, 7.519, 11.899], [5.954, 0.86, 11.385], [6.895, 0.039, 14.752], [3.314, 9.289, 9.887], [7.286, 8.563, 8.05], [1.901, 3.538, 7.699], [7.54, 0.899, 11.818], [8.273, 0.792, 10.343], [2.045, 4.31, 9.09], [9.508, 0.009, 9.685], [0.168, 0.207, 10.823], [4.008, 9.13, 7.539], [3.603, 4.76, 9.291], [6.119, 5.39, 7.891], [0.86, 5.498, 8.959], [10.311, 6.781, 14.694], [6.572, 5.096, 14.055], [3.455, 10.267, 8.534], [6.453, 2.859, 9.681], [0.763, 0.671, 12.295], [6.698, 5.622, 6.339], [3.082, 10.198, 5.377], [0.754, 9.968, 13.447], [2.336, 0.606, 7.71], [6.664, 6.689, 14.229], [7.866, 4.524, 5.992], [6.15, 1.263, 15.574], [9.377, 0.523, 6.545], [7.292, 7.122, 5.983], [1.704, 3.716, 6.096], [3.676, 7.601, 5.243], [1.979, 0.696, 6.115], [2.934, 8.327, 15.509], [5.54, 8.657, 11.466], [3.804, 6.419, 7.423], [4.608, 0.813, 9.057], [4.595, 1.828, 15.255], [6.146, 4.741, 11.475], [8.884, 2.026, 6.093], [8.414, 7.812, 8.96], [9.402, 3.874, 8.002], [4.685, 5.792, 8.614], [0.396, 0.261, 5.968], [4.164, 2.64, 10.918], [2.304, 1.08, 11.846], [2.661, 4.949, 5.533], [9.754, 5.168, 8.907], [0.123, 4.007, 5.735], [1.694, 3.26, 10.266], [7.32, 3.832, 10.765], [4.956, 3.0, 14.167], [7.694, 7.519, 10.397], [7.172, 8.71, 6.416], [7.129, 8.322, 11.681], [0.188, 1.965, 13.043], [8.358, 9.813, 6.047], [4.127, 9.036, 5.922], [3.829, 6.07, 5.84], [2.122, 2.226, 5.539], [4.178, 8.096, 10.654], [5.326, 1.77, 10.188], [5.762, 9.239, 5.75], [9.559, 8.896, 9.347], [2.07, 9.914, 17.904], [1.571, 6.74, 15.653], [3.868, 6.958, 19.595], [3.906, 9.521, 22.222], [0.405, 5.64, 23.702], [2.154, 1.684, 23.326], [5.664, 0.215, 19.599], [7.402, 4.277, 22.232], [5.659, 5.853, 19.513], [2.155, 6.937, 23.33], [9.145, 5.687, 21.75], [7.407, 8.085, 23.757], [9.142, 0.436, 21.739], [0.404, 8.083, 23.753], [3.872, 9.645, 20.054], [0.404, 4.274, 22.228], [7.698, 3.803, 16.367], [1.854, 2.187, 18.816], [2.314, 4.554, 18.08], [5.657, 8.407, 21.941], [2.564, 3.652, 12.675], [2.153, 5.686, 21.747], [0.409, 10.068, 19.979], [0.291, 8.586, 18.167], [7.402, 2.832, 23.755], [7.404, 9.523, 22.222], [9.151, 3.161, 21.939], [8.963, 0.515, 19.592], [9.153, 8.407, 21.938], [0.403, 9.522, 22.224], [7.399, 0.39, 23.696], [0.432, 4.586, 20.03], [0.547, 3.403, 17.829], [0.861, 2.248, 16.154], [9.15, 1.686, 23.325], [5.652, 3.16, 21.941], [2.312, 0.469, 19.639], [5.656, 5.689, 21.749], [7.096, 1.558, 19.074], [9.244, 4.661, 18.048], [9.212, 6.004, 19.6], [7.53, 4.481, 20.066], [3.906, 0.387, 23.695], [2.156, 3.157, 21.936], [0.404, 2.83, 23.748], [9.072, 5.409, 15.993], [5.651, 0.437, 21.737], [3.905, 8.082, 23.753], [0.395, 7.213, 19.791], [2.154, 8.407, 21.938], [9.394, 7.103, 17.65], [5.656, 6.936, 23.335], [4.016, 2.419, 16.639], [3.809, 3.238, 18.455], [5.652, 1.683, 23.325], [5.083, 6.995, 14.08], [3.852, 4.506, 20.144], [0.396, 0.389, 23.695], [7.614, 3.359, 18.325], [9.095, 9.709, 18.151], [2.082, 5.89, 19.606], [2.6, 5.477, 14.532], [4.175, 1.603, 19.553], [7.39, 9.761, 20.167], [7.401, 5.64, 23.712], [9.153, 6.937, 23.334], [3.901, 2.829, 23.755], [3.904, 4.274, 22.229], [2.151, 0.434, 21.742], [9.312, 4.253, 14.377], [3.904, 5.639, 23.704], [5.637, 9.655, 17.895], [3.578, 0.642, 14.763], [3.952, 8.876, 13.634], [7.42, 3.136, 14.235], [1.886, 7.119, 17.716], [8.054, 9.772, 15.564], [0.902, 3.638, 14.306], [0.334, 8.922, 16.104], [3.919, 8.266, 17.772], [7.517, 7.42, 13.018], [5.543, 6.927, 17.672], [7.958, 9.658, 12.086], [1.624, 0.174, 15.726], [0.544, 4.926, 16.302], [5.663, 4.162, 18.316], [9.5, 2.204, 18.626], [7.608, 0.966, 13.554], [7.408, 6.963, 19.471], [4.424, 4.951, 13.062], [7.606, 6.964, 15.549], [7.441, 8.272, 17.492], [9.489, 8.715, 14.253]]}, "structure_after_r2SCAN": {"cell_angstrom": [10.5, 10.5, 29.0], "elements": "O O Si O O O O Si O O O Si O O O Si O Si Si O O O O O O O Si O Si Si O O O Si O O Si O Si O Si O O O O Si O O Si O Si O O O O Si O O Si O O Si Si O O Si Si O Si Si O O O Hf O Hf O Hf Hf Hf Hf Hf O O O O O Hf O O O O O O O Hf O Hf O Hf O Hf O O Hf O Hf O Hf O O O Hf O O O O Hf O O O O O Hf O Hf Hf O O O Hf O Hf O O O O Hf O Hf O O O O O Ho Ho O O Ho O Ce O O O Ho O O O O O Ce O Ho Ho", "tags": "011101100111100111110100110110010101000001100110000011000111101100001101111222121222221211121211222122211122121111222122121211211211111122222121111111111111111111111", "positions_angstrom": [[8.967, 6.445, 8.286], [7.746, 2.807, 11.8], [2.746, 2.643, 11.367], [4.893, 7.025, 9.614], [9.405, 0.626, 8.172], [5.939, 9.683, 13.996], [8.735, 4.699, 10.181], [9.169, 3.607, 6.417], [5.308, 5.463, 5.458], [3.429, 7.481, 11.831], [6.059, 0.901, 11.271], [6.986, 0.187, 14.589], [3.295, 9.288, 9.876], [7.286, 8.563, 8.05], [1.901, 3.538, 7.699], [7.632, 1.01, 11.734], [8.502, 0.945, 10.366], [2.04, 4.322, 9.078], [9.6, 0.016, 9.654], [0.372, 0.184, 10.648], [4.008, 9.13, 7.539], [3.58, 4.81, 9.317], [6.119, 5.39, 7.891], [0.86, 5.498, 8.959], [10.328, 6.94, 14.37], [6.535, 5.245, 13.88], [3.455, 10.267, 8.534], [6.498, 2.89, 9.552], [0.882, 0.718, 12.112], [6.698, 5.622, 6.339], [3.082, 10.198, 5.377], [0.836, 10.038, 13.266], [2.336, 0.606, 7.71], [6.669, 6.823, 14.123], [7.866, 4.524, 5.992], [6.207, 1.431, 15.341], [9.377, 0.523, 6.545], [7.292, 7.122, 5.983], [1.704, 3.716, 6.096], [3.676, 7.601, 5.243], [1.979, 0.696, 6.115], [2.992, 8.536, 15.204], [5.552, 8.742, 11.375], [3.804, 6.419, 7.423], [4.608, 0.813, 9.057], [4.662, 1.97, 14.919], [6.153, 4.874, 11.254], [8.884, 2.026, 6.093], [8.414, 7.812, 8.96], [9.402, 3.874, 8.002], [4.685, 5.792, 8.614], [0.396, 0.261, 5.968], [4.251, 2.707, 10.828], [2.451, 1.095, 11.748], [2.661, 4.949, 5.533], [9.754, 5.168, 8.907], [0.123, 4.007, 5.735], [1.726, 3.242, 10.232], [7.317, 3.91, 10.633], [5.058, 3.099, 13.819], [7.676, 7.526, 10.371], [7.172, 8.71, 6.416], [7.143, 8.415, 11.604], [0.286, 2.03, 12.805], [8.358, 9.813, 6.047], [4.127, 9.036, 5.922], [3.829, 6.07, 5.84], [2.122, 2.226, 5.539], [4.211, 8.11, 10.578], [5.383, 1.81, 10.103], [5.762, 9.239, 5.75], [9.555, 8.898, 9.358], [2.199, 10.114, 17.504], [1.605, 6.954, 15.319], [3.992, 7.154, 19.196], [4.058, 9.714, 21.806], [0.557, 5.832, 23.286], [2.305, 1.877, 22.91], [5.807, 0.388, 19.188], [7.554, 4.47, 21.816], [5.781, 6.034, 19.113], [2.307, 7.129, 22.914], [9.296, 5.88, 21.335], [7.558, 8.278, 23.341], [9.294, 0.629, 21.323], [0.556, 8.275, 23.337], [4.016, 9.825, 19.631], [0.556, 4.466, 21.812], [7.786, 3.965, 16.045], [1.989, 2.399, 18.473], [2.449, 4.751, 17.672], [5.809, 8.599, 21.526], [2.644, 3.698, 12.58], [2.305, 5.879, 21.331], [0.566, 10.242, 19.589], [0.436, 8.768, 17.846], [7.554, 3.025, 23.339], [7.556, 9.716, 21.807], [9.303, 3.353, 21.523], [9.104, 0.699, 19.199], [9.305, 8.599, 21.522], [0.555, 9.715, 21.808], [7.551, 0.583, 23.281], [0.574, 4.761, 19.61], [0.671, 3.589, 17.483], [0.951, 2.4, 15.815], [9.302, 1.879, 22.909], [5.804, 3.353, 21.525], [2.467, 0.667, 19.235], [5.808, 5.882, 21.333], [7.244, 1.712, 18.678], [9.365, 4.831, 17.678], [9.358, 6.186, 19.214], [7.666, 4.662, 19.679], [4.058, 0.58, 23.28], [2.308, 3.35, 21.52], [0.556, 3.023, 23.332], [9.159, 5.566, 15.659], [5.803, 0.63, 21.321], [4.057, 8.274, 23.337], [0.546, 7.397, 19.453], [2.306, 8.6, 21.522], [9.545, 7.286, 17.332], [5.808, 7.129, 22.919], [4.033, 2.623, 16.243], [3.934, 3.436, 18.058], [5.804, 1.876, 22.91], [5.112, 7.198, 13.999], [3.993, 4.702, 19.736], [0.548, 0.582, 23.279], [7.742, 3.527, 17.979], [9.256, 9.894, 17.78], [2.228, 6.08, 19.205], [2.667, 5.701, 14.213], [4.324, 1.776, 19.104], [7.533, 9.918, 19.742], [7.553, 5.833, 23.297], [9.305, 7.13, 22.918], [4.053, 3.022, 23.339], [4.056, 4.466, 21.813], [2.303, 0.627, 21.327], [9.347, 4.388, 14.056], [4.056, 5.832, 23.288], [5.773, 9.831, 17.492], [3.67, 0.753, 14.458], [4.057, 9.067, 13.41], [7.422, 3.291, 14.004], [2.001, 7.298, 17.36], [8.118, 9.877, 15.386], [0.914, 3.76, 14.03], [0.444, 9.044, 15.768], [4.042, 8.46, 17.374], [7.542, 7.536, 12.932], [5.675, 7.124, 17.322], [8.012, 9.733, 11.96], [1.7, 0.326, 15.377], [0.644, 5.096, 15.936], [5.791, 4.339, 17.93], [9.632, 2.39, 18.259], [7.787, 1.086, 13.43], [7.546, 7.132, 19.12], [4.424, 5.162, 12.868], [7.66, 7.073, 15.395], [7.574, 8.444, 17.252], [9.534, 8.877, 14.019]]}, "notes_on_the_results": {"known_limit": "Where our DFT code holds a lanthanide's 4f shell in the core, it uses pslibrary's PAW files with an added f projector. That projector was set by agreement with VASP, so a repeat in VASP isn't wholly independent. "}, "run_times": ["melt and quench of 2 cells with the learned potential PET-MAD, 64 runs (165 atoms): 2,097 to 5,542 s each on 4 vCPUs (AMD EPYC, Intel Xeon).", "r²SCAN relaxation in our DFT code, 128 runs (165 atoms): 341 to 6,477 s each on 16 vCPUs (AMD EPYC, Intel Xeon).", "HSE06 single point in our DFT code, 4 runs (165 atoms): 601 to 777 s each on 16 vCPUs (AMD EPYC)."]}